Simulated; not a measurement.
{"material": "amorphous SiO₂/largely crystalline HfO₂ with an oxide layer of 50% Mg and 50% Sm", "family": "dipole layers between amorphous silica and largely crystalline hafnia", "design": {"dopant": "Mg", "codopant": "Sm", "share": 50}, "added_cations_1e14_per_cm2": {"Mg": 3.63, "Sm": 3.63}, "method": "Learned potentials made this structure. NEP89 quenched the two films, and PET-MAD relaxed them, and then, with every mass set to 25 u, melted the middle of the stack at 5000 K, held it at 3200 K for 4.5 ps, cooled it to 1400 K in 9 ps and then to 100 K, and relaxed it. r²SCAN in our DFT code at 500 eV (PAW, Γ point, dipole correction) then relaxed it for up to 12 steps, towards 0.12 eV/Å. Atoms tagged 0 stayed where the potentials put them, and those tagged 2 moved as one body. The undoped stacks' and crystalline oxides' values were calculated beforehand in our DFT code, with the same PAW files. A threshold shift is the vacuum step of a blank, which is the same stack with a layer of HfO₂, less this stack's. The learned potential is poor for open 4f shells, so it melted Y in place of Sm, and only the DFT relaxation tells the two apart. There Sm is trivalent, with its 4f electrons held in the core, so their levels are left out of the gap.", "check_against_measurements": "This method missed its check: for six elements, differences between mean shifts were 0.32 V off, where 0.25 was allowed and predicting no change gives 0.44. That supports a large change's direction, and not its size. The other quantities are unchecked. No measured shift was compared for Sm.", "limits": "There is no silicon channel, gate metal or fixed charge, and the layer was put at the interface by hand. The potentials have no explicit long-range electrostatics. PET-MAD's energies favour large dipoles more than r²SCAN's do, so it probably exaggerates differences between layers. The slab's free faces can set its gap. The melt's height is fixed by an assumed volume for each oxide, which the added thickness mostly repeats.", "note": "This is one small glass. Its step scatters from glass to glass by 0.6 to 1.2 V, depending on the layer, so only the mean of many is a prediction. A state's shares are as our DFT code divides it among the atoms, and another division would give other shares.", "caution": "Some of these results are doubtful; see the notes after them.", "zero_of_the_shifts": "The blank only adds HfO₂ to HfO₂, which should shift nothing, yet its vacuum step lies 0.26 ± 0.05 V from that of the stack with no layer, for an unknown cause. So the zero of these shifts is unsure by about that much, and those from the blank were mostly more negative than the measured ones.", "threshold_shift_of_all_cells_V": {"mean": -0.436, "standard_error": 0.072, "cells": 128, "mean_from_the_stack_with_no_layer": -0.172}, "r2SCAN": {"vacuum_step_hafnia_less_silica_eV": -0.922, "slab_gap_eV": 4.303, "highest_filled_state_shares": {"O": 0.95, "Si": 0.02, "Hf": 0.01, "Mg": 0.0, "Sm": 0.02}, "lowest_empty_state_shares": {"O": 0.43, "Si": 0.0, "Hf": 0.55, "Mg": 0.0, "Sm": 0.02}, "threshold_shift_V": -0.649, "largest_force_left_eV_per_angstrom": 0.104, "dopants": {"Mg": {"effective_coordination_number": 4.31, "oxygen_bond_angstrom": 1.998, "share_of_its_oxygens_on_Si": 0.67, "share_of_its_oxygens_on_Hf": 0.6}, "Sm": {"effective_coordination_number": 5.13, "oxygen_bond_angstrom": 2.316, "share_of_its_oxygens_on_Si": 0.4, "share_of_its_oxygens_on_Hf": 0.7}}, "Si_O_Si_bridges": 40, "oxygens_on_one_Si": 16, "O_O_bonds": 0}, "structure_from_the_learned_potentials": {"cell_angstrom": [10.5, 10.5, 29.0], "elements": "O Si Si O O Si Si O O Si O O O O O O Si Si O O O O O Si O O O O O Si O O Si Si Si O O O O O Si O Si O O Si O Si O O O O O O Si Si Si O Si O Si O O O O O Si Si Si O O O O O O O Hf O O Hf Hf O Hf O Hf O O Hf O O O Hf O O Hf O Hf O O Hf O O O O Hf O O O Hf Hf O O O Hf O Hf O Hf O O O Hf O Hf O Hf O O O Hf O O Hf O O Hf O Hf O O O Hf O O Mg Sm O Sm O O Mg O O Sm O O Sm O Mg O Mg O", "tags": "011101101001001000001100111100000101100011010011010001100011010011011000122121121211212112122221111211222212211222212111211221121211122122112122111111111111111111", "positions_angstrom": [[3.617, 1.126, 7.569], [10.457, 5.098, 12.853], [6.685, 1.781, 11.243], [7.683, 0.948, 10.26], [2.63, 7.328, 5.742], [7.101, 6.482, 12.202], [3.61, 1.386, 11.634], [6.095, 4.151, 5.979], [6.559, 5.835, 13.54], [1.507, 3.139, 6.365], [9.418, 0.23, 6.196], [1.809, 8.323, 10.076], [2.141, 4.634, 6.126], [0.182, 6.115, 6.188], [6.079, 2.993, 10.374], [10.441, 2.784, 6.033], [6.279, 2.517, 6.17], [1.749, 6.162, 6.518], [7.219, 9.412, 7.048], [8.988, 1.961, 8.119], [2.958, 0.033, 12.371], [6.728, 6.009, 19.955], [2.459, 2.173, 5.468], [8.832, 9.543, 7.149], [7.312, 3.397, 15.001], [4.479, 8.657, 11.182], [9.733, 7.738, 10.827], [5.31, 8.772, 14.482], [9.32, 8.074, 6.753], [2.61, 7.685, 8.838], [4.846, 8.746, 6.509], [6.202, 2.205, 7.768], [6.778, 5.261, 6.97], [4.862, 1.782, 16.452], [9.443, 6.507, 7.124], [10.368, 0.895, 10.338], [7.398, 2.307, 12.56], [1.699, 2.822, 7.96], [9.465, 6.393, 8.756], [7.808, 2.2, 5.718], [5.789, 9.65, 15.821], [5.88, 6.606, 11.128], [3.26, 8.761, 6.286], [0.163, 9.238, 12.438], [5.09, 1.649, 5.453], [9.194, 1.832, 6.494], [3.084, 1.572, 10.098], [9.58, 8.003, 12.46], [9.324, 9.931, 8.647], [8.153, 5.74, 11.16], [3.969, 6.852, 9.152], [2.619, 8.9, 7.763], [6.53, 4.688, 8.47], [9.204, 4.15, 13.219], [8.283, 2.916, 13.822], [3.077, 2.262, 8.596], [6.088, 8.315, 7.415], [6.265, 6.781, 6.925], [9.49, 6.179, 10.364], [0.114, 5.314, 11.194], [3.602, 1.123, 5.938], [3.403, 2.617, 12.6], [8.343, 5.433, 6.625], [1.749, 6.509, 8.126], [5.296, 0.909, 11.68], [4.427, 3.157, 15.696], [5.746, 3.326, 8.846], [9.103, 0.951, 9.408], [5.092, 7.587, 10.152], [5.972, 8.356, 9.048], [3.092, 10.142, 5.435], [4.138, 3.494, 8.696], [3.669, 1.215, 17.396], [0.274, 7.971, 21.541], [0.322, 9.723, 23.496], [6.662, 9.919, 19.732], [1.688, 9.721, 22.021], [4.744, 8.924, 16.904], [9.893, 8.45, 17.528], [6.937, 2.714, 22.04], [0.386, 8.007, 19.397], [5.526, 0.969, 21.551], [5.125, 1.224, 19.439], [0.915, 2.647, 19.863], [9.529, 4.465, 23.132], [1.418, 4.55, 17.729], [8.381, 9.718, 23.561], [5.379, 4.419, 19.483], [4.052, 6.134, 16.155], [8.049, 4.464, 21.753], [2.203, 8.027, 18.199], [6.937, 6.215, 22.039], [3.124, 9.719, 23.555], [8.383, 6.218, 23.561], [1.688, 2.72, 22.018], [8.675, 6.188, 16.323], [10.168, 7.401, 15.831], [9.046, 4.043, 18.517], [9.608, 6.406, 19.36], [6.94, 9.716, 22.035], [9.45, 9.549, 19.76], [8.857, 1.029, 18.086], [5.567, 2.714, 23.512], [5.522, 4.464, 21.553], [1.687, 6.221, 22.021], [2.803, 7.971, 21.737], [6.053, 1.741, 17.579], [8.052, 7.966, 21.748], [9.527, 7.967, 23.131], [2.608, 6.072, 17.736], [1.458, 9.864, 19.826], [5.523, 7.96, 21.552], [8.382, 2.714, 23.565], [9.529, 0.968, 23.13], [5.568, 6.213, 23.512], [1.467, 9.94, 14.026], [0.272, 4.47, 21.54], [2.64, 10.045, 17.898], [2.417, 9.53, 15.815], [7.104, 7.753, 18.135], [0.324, 2.72, 23.497], [0.276, 4.512, 19.367], [0.935, 0.624, 17.651], [4.27, 4.468, 23.133], [5.567, 9.717, 23.502], [8.021, 5.901, 18.246], [1.538, 6.203, 19.849], [2.806, 0.969, 21.735], [6.708, 2.696, 19.918], [4.27, 7.967, 23.133], [6.494, 4.549, 17.716], [1.554, 6.857, 15.98], [8.026, 9.51, 18.332], [2.802, 4.473, 21.737], [0.323, 6.218, 23.498], [0.021, 0.852, 19.426], [0.276, 0.974, 21.539], [4.272, 0.967, 23.132], [7.936, 7.938, 12.616], [7.326, 9.794, 16.318], [8.054, 0.967, 21.745], [3.489, 7.89, 15.349], [3.125, 2.72, 23.548], [3.125, 6.221, 23.553], [2.658, 8.604, 11.714], [5.233, 8.023, 19.29], [10.268, 9.236, 14.948], [2.46, 3.082, 14.424], [4.07, 9.98, 19.364], [4.208, 5.99, 18.957], [7.674, 2.714, 18.159], [10.12, 6.726, 13.399], [9.185, 1.753, 14.428], [6.022, 4.934, 15.478], [1.275, 4.631, 13.594], [5.243, 0.635, 15.338], [9.822, 0.642, 16.031], [4.105, 2.884, 19.582], [4.994, 9.694, 12.758], [2.649, 8.21, 13.577], [0.201, 9.474, 10.271], [1.323, 1.26, 14.7]]}, "structure_after_r2SCAN": {"cell_angstrom": [10.5, 10.5, 29.0], "elements": "O Si Si O O Si Si O O Si O O O O O O Si Si O O O O O Si O O O O O Si O O Si Si Si O O O O O Si O Si O O Si O Si O O O O O O Si Si Si O Si O Si O O O O O Si Si Si O O O O O O O Hf O O Hf Hf O Hf O Hf O O Hf O O O Hf O O Hf O Hf O O Hf O O O O Hf O O O Hf Hf O O O Hf O Hf O Hf O O O Hf O Hf O Hf O O O Hf O O Hf O O Hf O Hf O O O Hf O O Mg Sm O Sm O O Mg O O Sm O O Sm O Mg O Mg O", "tags": "011101101001001000001100111100000101100011010011010001100011010011011000122121121211212112122221111211222212211222212111211221121211122122112122111111111111111111", "positions_angstrom": [[3.617, 1.126, 7.569], [10.541, 5.109, 12.794], [6.663, 1.841, 11.264], [7.716, 1.011, 10.325], [2.63, 7.328, 5.742], [7.212, 6.566, 12.112], [3.61, 1.439, 11.628], [6.095, 4.151, 5.979], [6.766, 5.832, 13.422], [1.507, 3.139, 6.365], [9.418, 0.23, 6.196], [1.782, 8.318, 10.039], [2.141, 4.634, 6.126], [0.182, 6.115, 6.188], [6.06, 3.019, 10.366], [10.441, 2.784, 6.033], [6.279, 2.517, 6.17], [1.749, 6.162, 6.518], [7.219, 9.412, 7.048], [8.988, 1.961, 8.119], [2.968, 0.077, 12.341], [6.798, 6.132, 19.779], [2.459, 2.173, 5.468], [8.832, 9.543, 7.149], [7.757, 3.26, 15.133], [4.403, 8.692, 11.102], [9.793, 7.748, 10.785], [5.475, 8.758, 14.313], [9.32, 8.074, 6.753], [2.61, 7.685, 8.838], [4.846, 8.746, 6.509], [6.202, 2.205, 7.768], [6.778, 5.261, 6.97], [4.986, 1.812, 16.149], [9.443, 6.507, 7.124], [10.396, 0.912, 10.308], [7.241, 2.526, 12.574], [1.699, 2.822, 7.96], [9.465, 6.393, 8.756], [7.808, 2.2, 5.718], [5.976, 9.695, 15.592], [5.927, 6.709, 11.134], [3.26, 8.761, 6.286], [0.338, 9.221, 12.308], [5.09, 1.649, 5.453], [9.194, 1.832, 6.494], [3.072, 1.589, 10.093], [9.688, 8.046, 12.412], [9.324, 9.931, 8.647], [8.2, 5.768, 11.079], [3.969, 6.852, 9.152], [2.619, 8.9, 7.763], [6.53, 4.688, 8.47], [9.299, 4.14, 13.126], [8.404, 2.874, 13.691], [3.077, 2.262, 8.596], [6.088, 8.315, 7.415], [6.265, 6.781, 6.925], [9.56, 6.193, 10.34], [0.189, 5.325, 11.143], [3.602, 1.123, 5.938], [3.409, 2.655, 12.605], [8.343, 5.433, 6.625], [1.749, 6.509, 8.126], [5.287, 0.941, 11.646], [4.75, 3.233, 15.411], [5.746, 3.326, 8.846], [9.105, 0.968, 9.42], [5.076, 7.611, 10.142], [5.972, 8.356, 9.048], [3.092, 10.142, 5.435], [4.138, 3.494, 8.696], [3.543, 1.379, 16.721], [0.343, 8.104, 21.355], [0.391, 9.855, 23.31], [6.723, 10.038, 19.581], [1.757, 9.853, 21.835], [4.914, 9.059, 16.69], [9.985, 8.533, 17.368], [7.006, 2.846, 21.853], [0.503, 8.147, 19.197], [5.595, 1.101, 21.365], [5.298, 1.351, 19.313], [0.991, 2.761, 19.68], [9.598, 4.597, 22.945], [1.499, 4.606, 17.539], [8.45, 9.851, 23.375], [5.448, 4.527, 19.312], [4.114, 6.191, 16.021], [8.117, 4.596, 21.566], [2.446, 8.191, 18.028], [7.006, 6.347, 21.853], [3.193, 9.851, 23.369], [8.452, 6.351, 23.375], [1.757, 2.852, 21.832], [8.653, 6.269, 16.168], [10.197, 7.438, 15.683], [9.132, 4.148, 18.344], [9.71, 6.529, 19.181], [7.009, 9.848, 21.848], [9.527, 9.644, 19.6], [8.84, 1.134, 17.981], [5.636, 2.847, 23.325], [5.59, 4.596, 21.367], [1.756, 6.353, 21.834], [2.872, 8.104, 21.551], [6.061, 1.74, 17.382], [8.121, 8.098, 21.561], [9.596, 8.099, 22.945], [2.658, 6.164, 17.577], [1.518, 10.003, 19.626], [5.592, 8.092, 21.366], [8.451, 2.846, 23.378], [9.598, 1.1, 22.944], [5.637, 6.345, 23.326], [1.526, 10.008, 13.935], [0.341, 4.602, 21.353], [2.649, 10.272, 17.629], [2.469, 9.577, 15.674], [7.161, 7.87, 17.955], [0.393, 2.852, 23.31], [0.353, 4.614, 19.174], [0.906, 0.76, 17.454], [4.339, 4.6, 22.947], [5.636, 9.849, 23.316], [8.097, 6.023, 18.136], [1.625, 6.334, 19.624], [2.874, 1.101, 21.549], [6.819, 2.828, 19.731], [4.339, 8.1, 22.947], [6.608, 4.612, 17.612], [1.57, 6.938, 15.907], [8.11, 9.601, 18.206], [2.87, 4.605, 21.551], [0.392, 6.351, 23.311], [0.05, 0.988, 19.242], [0.345, 1.106, 21.353], [4.341, 1.099, 22.945], [8.042, 8.008, 12.545], [7.51, 9.863, 16.109], [8.123, 1.099, 21.558], [3.629, 7.973, 15.26], [3.194, 2.852, 23.362], [3.194, 6.354, 23.366], [2.588, 8.627, 11.676], [5.18, 8.168, 19.057], [10.28, 9.221, 14.743], [2.527, 3.13, 14.555], [4.116, 10.28, 19.021], [4.264, 6.039, 18.778], [7.727, 2.843, 17.9], [10.181, 6.737, 13.328], [9.239, 1.529, 13.838], [6.286, 4.953, 15.349], [1.349, 4.699, 13.569], [5.476, 0.674, 15.056], [9.658, 0.71, 15.766], [4.204, 2.963, 19.31], [4.946, 9.706, 12.67], [2.796, 8.254, 13.51], [0.221, 9.499, 10.198], [1.269, 1.288, 14.608]]}, "notes_on_the_results": {"known_limit": "Where our DFT code holds a lanthanide's 4f shell in the core, it uses pslibrary's PAW files with an added f projector. That projector was set by agreement with VASP, so a repeat in VASP isn't wholly independent. "}, "run_times": ["melt and quench of 2 cells with the learned potential PET-MAD, 64 runs (162 atoms): 2,073 to 5,385 s each on 4 vCPUs (AMD EPYC, Intel Xeon).", "r²SCAN relaxation in our DFT code, 128 runs (162 atoms): 126 to 837 s each on 16 vCPUs (AMD EPYC, Intel Xeon).", "HSE06 single point in our DFT code, 4 runs (162 atoms): 454 to 574 s each on 16 vCPUs (AMD EPYC)."]}